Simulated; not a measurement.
{"formula": "Mn3S4", "space_group": "P-1", "property": "altermagnetism and spin splitting", "method": {"name": "r²SCAN", "program": "dft", "known_error": "Its classing of a given order agreed with a second analysis for all 137 antiferromagnets in our tests, so it is as sure as the calculated order and structure."}, "notes": ["These values belong to the calculated collinear order, which may well not be the real one, and another order would have others.", "The remaining notes are on the crystal's structure and ground state.", "r²SCAN can choose the wrong magnetic order, or give one to a crystal that really has none."], "caution": "The crystal's structure or ground state is in some doubt; see the notes after the results.", "values": {"is_altermagnet": false, "largest_spin_moment_within_a_sphere_μB": 4.18}, "structure": {"cell": {"a": 3.691, "b": 6.065, "c": 6.495, "alpha": 64.99, "beta": 76.34, "gamma": 83.9}, "sites": [["Mn", "1a", 0, 0, 0], ["Mn", "2i", 0.3117, 0.2893, 0.4636], ["S", "2i", 0.1131, 0.4489, 0.7448], ["S", "2i", 0.3915, 0.0335, 0.2641]], "relaxed_in": "r²SCAN", "starting_structure": "a calculated one from the Alexandria database"}, "ground_state": {"method": "r²SCAN", "program": "dft", "energy_above_hull_meV_per_atom": 21, "magnetic_order": "antiferromagnetic"}, "notes_on_the_results": {"notes": ["In the calculated order, spins are opposed in all of the Mn1–Mn2 pairs at 3.15 Å and in none of the Mn2–Mn2 pairs at 3.28 Å. An element's sites are numbered as they come in the structure. The real crystal's pattern can be another.", "It isn't an altermagnet, since a translation takes one spin's atoms to the other's, which makes the two spins' bands the same at every k-point. None of the orders that were searched is one.", "The remaining notes are on the crystal's structure and ground state.", "The crystal's relaxation began in space group C2/m with 7 atoms in the primitive cell, and didn't keep that symmetry.", "Against the structure on which the magnetic orders were first compared, the lowest one's relaxation strains the crystal by up to 8.9% and shifts atoms by up to 0.16 Å.", "Calculated moments can open a gap as narrow as this crystal's in one that is really a metal, as r²SCAN's do in TaSe₂, though a real gap may also be wider."]}}